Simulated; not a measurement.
{"formula": "SrMg2Ga", "space_group": "P4/nmm", "property": "Bader charges", "method": {"name": "r²SCAN, with Bader's analysis of the density", "program": "our DFT code", "known_error": "In our tests on over 100 crystals, our DFT code's and VASP's mean charges of an element differed by 0.01 e in the median, and by about 0.3 e at most, in perchlorates, where our DFT code's match a calculation with all the electrons."}, "notes": ["Sites are numbered by element in the order of the structure's list, and are given only where an element's atoms differ by 0.05 e or more.", "A Bader charge is not an oxidation state: in a salt it's usually smaller, and in an alloy it also counts how the atoms share the space.", "Our own script averages the atoms' charges, and gives any maximum of the density on a bond between two like atoms of a non-metal or metalloid to those atoms.", "Electrons between the atoms, as in an electride, count as an atom's unless the density has a maximum there."], "structure": {"origin_choice": 2, "cell": {"a": 4.441, "c": 11.054}, "sites": [["Sr", "2c", 0.25, 0.25, 0.2536], ["Mg", "2a", 0.75, 0.25, 0], ["Mg", "2c", 0.25, 0.25, 0.5752], ["Ga", "2c", 0.25, 0.25, 0.8403]], "relaxed_in": "r²SCAN", "starting_structure": "a calculated one from the Alexandria database"}, "values": {"mean_charges_e": {"Sr": 1.27, "Mg": 0.71, "Ga": -2.69}, "charges_of_unlike_sites_e": {"Mg1": 1.35, "Mg2": 0.07}, "mean_basin_volumes_Å3": {"Sr": 22.0, "Mg": 19.9, "Ga": 47.2}}, "ground_state": {"method": "r²SCAN", "program": "our DFT code", "energy_above_hull_meV_per_atom": 52, "magnetic_order": "none"}, "notes_on_the_results": {"notes": ["The remaining notes are on the crystal's structure and ground state.", "Another structure of this formula, one from Alexandria in space group Cmcm, lies 45 meV per atom below the crystal."]}, "run_times": {"this_property": ["Our DFT code, r²SCAN single point with Bader charges (8 atoms, 384 k-points): 26 s on 4 vCPUs (Intel Xeon)."]}}